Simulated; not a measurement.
{"formula": "HoAl3(BO3)4", "space_group": "R32", "property": "infrared spectrum", "method": {"name": "r²SCAN, from the harmonic vibrations at Γ and the Born charges", "program": "our DFT code", "known_error": "In our tests of r²SCAN on 200 measured infrared and Raman lines of 41 crystals, half of the frequencies were within 1.6% and nine in ten within 7%, soft ones worst, but no intensity was compared with a measurement; none of those tests used our PAW files with 4f in the core."}, "notes": ["By symmetry, the optical modes are 7A1, seen in Raman spectra alone; 12A2, seen in infrared spectra alone; and 19E, seen in both Raman and infrared spectra.", "Only a few kinds of bond are examined in naming a mode's motion, so it may also stretch others.", "The lines are at their harmonic, transverse frequencies. Stability away from Γ wasn't calculated. Intensities are areas, averaged over directions and for a mole of the formula as it's written. A relative one has the largest as 100, and is null where symmetry forbids the line. Brackets give the direction of the field that is absorbed. Only the main shares of the kinetic energy are given.", "The remaining notes are on the crystal's structure and ground state.", "Ho is calculated as trivalent, with its 4f electrons held in the core, so their moment and levels are left out. Its PAW file is pslibrary's, regenerated with an added f projector that was set by agreement with VASP.", "The gap in r²SCAN is usually too narrow, but the 4f levels that are left out, above all Pr's and Tb's, can really lie inside a wide gap, and make the real one narrower still."], "structure": {"cell": {"a": 9.276, "c": 7.208}, "sites": [["Ho", "3a", 0, 0, 0], ["Al", "9d", 0.5556, 0, 0], ["B", "3b", 0, 0, 0.5], ["B", "9e", 0.4433, 0, 0.5], ["O", "9e", 0.5916, 0, 0.5], ["O", "9e", 0.8512, 0, 0.5], ["O", "18f", 0.033, 0.2164, 0.1872]], "relaxed_in": "r²SCAN", "starting_structure": "a measured one from the Crystallography Open Database"}, "values": {"infrared_active_lines": 31, "strongest_line_cm-1": 1264, "its_intensity_km_per_mol": 5217, "total_intensity_km_per_mol": 17761, "highest_polar_longitudinal_frequency_cm-1": 1468, "lines": [{"frequency_cm-1": 72, "symmetry": "A2 (∥ c)", "relative_intensity": 1, "raman_active": false, "kinetic_energy": "Ho 45%, O 44%"}, {"frequency_cm-1": 104, "symmetry": "E (⊥ c)", "relative_intensity": 3, "raman_active": true, "kinetic_energy": "Ho 56%, O 29%"}, {"frequency_cm-1": 220, "symmetry": "A2 (∥ c)", "relative_intensity": 0, "raman_active": false, "kinetic_energy": "O 87%", "motion": "turns BO₃ groups"}, {"frequency_cm-1": 230, "symmetry": "E (⊥ c)", "relative_intensity": 0, "raman_active": true, "kinetic_energy": "O 75%", "motion": "shifts BO₃ groups"}, {"frequency_cm-1": 240, "symmetry": "A2 (∥ c)", "relative_intensity": 0, "raman_active": false, "kinetic_energy": "O 76%, Ho 17%", "motion": "turns BO₃ groups"}, {"frequency_cm-1": 260, "symmetry": "E (⊥ c)", "relative_intensity": 0, "raman_active": true, "kinetic_energy": "O 73%, Al 17%"}, {"frequency_cm-1": 264, "symmetry": "A1", "relative_intensity": null, "raman_active": true, "kinetic_energy": "O 59%, Al 26%", "motion": "shifts BO₃ groups"}, {"frequency_cm-1": 294, "symmetry": "A2 (∥ c)", "relative_intensity": 5, "raman_active": false, "kinetic_energy": "O 52%, Al 34%"}, {"frequency_cm-1": 305, "symmetry": "E (⊥ c)", "relative_intensity": 0, "raman_active": true, "kinetic_energy": "O 66%, Al 23%"}, {"frequency_cm-1": 327, "symmetry": "A2 (∥ c)", "relative_intensity": 1, "raman_active": false, "kinetic_energy": "O 68%, Al 24%"}, {"frequency_cm-1": 340, "symmetry": "E (⊥ c)", "relative_intensity": 7, "raman_active": true, "kinetic_energy": "O 86%", "motion": "turns BO₃ groups"}, {"frequency_cm-1": 376, "symmetry": "E (⊥ c)", "relative_intensity": 11, "raman_active": true, "kinetic_energy": "O 71%, Al 24%", "motion": "turns BO₃ groups"}, {"frequency_cm-1": 383, "symmetry": "A2 (∥ c)", "relative_intensity": 12, "raman_active": false, "kinetic_energy": "O 49%, Al 40%"}, {"frequency_cm-1": 394, "symmetry": "A1", "relative_intensity": null, "raman_active": true, "kinetic_energy": "O 64%, Al 35%"}, {"frequency_cm-1": 399, "symmetry": "E (⊥ c)", "relative_intensity": 1, "raman_active": true, "kinetic_energy": "O 60%, Al 26%"}, {"frequency_cm-1": 422, "symmetry": "E (⊥ c)", "relative_intensity": 2, "raman_active": true, "kinetic_energy": "O 79%"}, {"frequency_cm-1": 460, "symmetry": "A2 (∥ c)", "relative_intensity": 5, "raman_active": false, "kinetic_energy": "O 59%, Al 25%, B 17%", "motion": "stretches Al–O"}, {"frequency_cm-1": 484, "symmetry": "E (⊥ c)", "relative_intensity": 0, "raman_active": true, "kinetic_energy": "O 50%, Al 38%", "motion": "stretches Al–O"}, {"frequency_cm-1": 493, "symmetry": "A2 (∥ c)", "relative_intensity": 3, "raman_active": false, "kinetic_energy": "O 55%, Al 30%, B 15%", "motion": "stretches Al–O"}, {"frequency_cm-1": 496, "symmetry": "E (⊥ c)", "relative_intensity": 67, "raman_active": true, "kinetic_energy": "Al 52%, O 45%", "motion": "stretches Al–O"}, {"frequency_cm-1": 533, "symmetry": "E (⊥ c)", "relative_intensity": 3, "raman_active": true, "kinetic_energy": "O 58%, Al 39%", "motion": "stretches Al–O"}, {"frequency_cm-1": 559, "symmetry": "A1", "relative_intensity": null, "raman_active": true, "kinetic_energy": "O 63%, Al 33%", "motion": "stretches Al–O"}, {"frequency_cm-1": 613, "symmetry": "E (⊥ c)", "relative_intensity": 1, "raman_active": true, "kinetic_energy": "O 80%", "motion": "bends BO₃ groups"}, {"frequency_cm-1": 666, "symmetry": "A2 (∥ c)", "relative_intensity": 2, "raman_active": false, "kinetic_energy": "O 74%, B 21%", "motion": "bends BO₃ groups"}, {"frequency_cm-1": 674, "symmetry": "A1", "relative_intensity": null, "raman_active": true, "kinetic_energy": "O 88%", "motion": "bends BO₃ groups"}, {"frequency_cm-1": 677, "symmetry": "E (⊥ c)", "relative_intensity": 0, "raman_active": true, "kinetic_energy": "O 78%, B 18%", "motion": "bends BO₃ groups"}, {"frequency_cm-1": 679, "symmetry": "A2 (∥ c)", "relative_intensity": 27, "raman_active": false, "kinetic_energy": "B 61%, O 36%", "motion": "bends BO₃ groups"}, {"frequency_cm-1": 708, "symmetry": "E (⊥ c)", "relative_intensity": 2, "raman_active": true, "kinetic_energy": "O 77%, B 20%", "motion": "bends BO₃ groups"}, {"frequency_cm-1": 758, "symmetry": "E (⊥ c)", "relative_intensity": 5, "raman_active": true, "kinetic_energy": "O 50%, B 48%", "motion": "bends BO₃ groups"}, {"frequency_cm-1": 771, "symmetry": "A2 (∥ c)", "relative_intensity": 6, "raman_active": false, "kinetic_energy": "B 65%, O 33%", "motion": "bends BO₃ groups"}, {"frequency_cm-1": 973, "symmetry": "A1", "relative_intensity": null, "raman_active": true, "kinetic_energy": "O 99%", "motion": "stretches B–O symmetrically"}, {"frequency_cm-1": 996, "symmetry": "E (⊥ c)", "relative_intensity": 1, "raman_active": true, "kinetic_energy": "O 99%", "motion": "stretches B–O symmetrically"}, {"frequency_cm-1": 1023, "symmetry": "A1", "relative_intensity": null, "raman_active": true, "kinetic_energy": "O 98%", "motion": "stretches B–O symmetrically"}, {"frequency_cm-1": 1264, "symmetry": "E (⊥ c)", "relative_intensity": 100, "raman_active": true, "kinetic_energy": "B 74%, O 25%", "motion": "stretches B–O antisymmetrically"}, {"frequency_cm-1": 1299, "symmetry": "E (⊥ c)", "relative_intensity": 18, "raman_active": true, "kinetic_energy": "B 68%, O 31%", "motion": "stretches B–O antisymmetrically"}, {"frequency_cm-1": 1311, "symmetry": "A1", "relative_intensity": null, "raman_active": true, "kinetic_energy": "B 71%, O 28%", "motion": "stretches B–O antisymmetrically"}, {"frequency_cm-1": 1332, "symmetry": "A2 (∥ c)", "relative_intensity": 0, "raman_active": false, "kinetic_energy": "B 72%, O 28%", "motion": "stretches B–O antisymmetrically"}, {"frequency_cm-1": 1349, "symmetry": "E (⊥ c)", "relative_intensity": 52, "raman_active": true, "kinetic_energy": "B 72%, O 28%", "motion": "stretches B–O antisymmetrically"}]}, "ground_state": {"method": "r²SCAN", "program": "our DFT code", "energy_above_hull_meV_per_atom": 0, "magnetic_order_without_4f_moments": "none"}, "notes_on_the_results": {"notes": ["The Born charges, as means over directions and each element's atoms, are 3.78 for Ho, 3.20 for Al, 2.23 for B and −1.86 for O. A line's dipole needn't follow from the mean Born charges, since their principal values run from 1.13 to 2.94 for B and from −2.58 to −1.21 for O."]}, "run_times": {"this_property": ["Our DFT code, r²SCAN DFPT Γ-point phonons, permittivity and Born charges with their ground state (20 atoms, 4×4×4 k-mesh): 4.5 min on 16 vCPUs (AMD EPYC)."]}}